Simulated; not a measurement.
{"formula": "La5AgSe8", "space_group": "I-4", "property": "electronic permittivity and Born charges", "method": {"name": "HSE06 perturbation theory, with the ions held, on the structure from r²SCAN+rVV10", "program": "dft", "known_error": "In our tests of HSE06 on 19 crystals without moments, the electronic permittivity was typically 2% from the measured one, and at worst 35% too low."}, "notes": ["Those differ slightly, which adds to the error of any difference between the runs, and can by itself fail a check.", "The indices and the reflectance, at normal incidence, hold well below the gap and above the vibrations, and the polarisability is by Clausius and Mossotti's relation. A single permittivity is a mean over directions, and the single index and the reflectance follow from the mean electronic permittivity. The principal indices are listed lowest first, and the birefringence is their spread.", "Tensors have x along a and y in the plane of a and b, and a Born tensor is that of the atom at its site's listed position, with a row for each direction of the field. An element's sites are numbered in the structure's order.", "The structure's stability wasn't tested in HSE06.", "The remaining notes are on the crystal's structure and ground state.", "r²SCAN+rVV10 puts Cu's and Ag's filled d levels too high, so such a compound's gap is typically 0.6 to 1.1 eV too narrow, and can close."], "values": {"electronic_permittivity": 8.16, "refractive_index": 2.86, "principal_refractive_indices": [2.843, 2.863, 2.863], "birefringence": 0.02, "reflectance_below_the_gap": 0.232, "electronic_polarisability_Å3_per_formula_unit": 61.8, "electronic_permittivity_tensor": [[8.2, 0, 0], [0, 8.2, 0], [0, 0, 8.08]], "born_charges_e": [{"site": "Ag", "mean": 1.64, "tensor": [[1.78, -0.09, 0], [0.09, 1.78, 0], [0, 0, 1.37]]}, {"site": "La1", "mean": 4.09, "tensor": [[3.96, -0.08, 0], [0.08, 3.96, 0], [0, 0, 4.35]]}, {"site": "La2", "mean": 4.15, "tensor": [[4.11, -0.11, 0.02], [-0.09, 4.22, -0.02], [0.02, 0.03, 4.12]]}, {"site": "Se1", "mean": -2.79, "tensor": [[-3.08, -0.01, -0.26], [-0.06, -2.27, -0.31], [-0.29, -0.25, -3.02]]}, {"site": "Se2", "mean": -2.79, "tensor": [[-3.01, 0.32, 0.24], [0.27, -2.85, 0.11], [0.41, 0.15, -2.52]]}]}, "structure": {"cell": {"a": 8.982, "c": 9.111}, "sites": [["Ag", "2a", 0, 0, 0], ["La", "2c", 0, 0.5, 0.25], ["La", "8g", 0.1303, 0.251, 0.6317], ["Se", "8g", 0.0684, 0.3176, 0.955], ["Se", "8g", 0.0777, 0.1806, 0.3138]], "relaxed_in": "r²SCAN+rVV10", "starting_structure": "a calculated one from the Materials Project"}, "ground_state": {"method": "r²SCAN+rVV10", "program": "dft", "energy_above_hull_meV_per_atom": 16, "magnetic_order": "none"}, "notes_on_the_results": {"notes": ["The field's first k-mesh was too coarse, so HSE06's response is from a finer one."]}, "run_times": {"this_property": ["HSE06 single point (14 atoms, 16 k-points): 59 s on 16 vCPUs (Intel Xeon).", "HSE06 DFPT permittivity and Born charges with their ground state (14 atoms, 16 k-points): 8.6 min on 32 vCPUs (Intel Xeon).", "r²SCAN DFPT permittivity and Born charges with their ground state (14 atoms, 16 k-points): 2.9 min on 16 vCPUs (Intel Xeon).", "r²SCAN DFPT permittivity and Born charges with their ground state (14 atoms, 45 k-points, further k-points of its own for the field's response): 28 s on 16 vCPUs (AMD EPYC).", "HSE06 DFPT permittivity and Born charges with their ground state (14 atoms, 4×4×4 k-mesh, further k-points of its own for the field's response): 6.5 min on 32 vCPUs (Intel Xeon).", "Together these used 9.2 vCPU-hours."]}}